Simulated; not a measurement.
{"formula": "Ba2ZnO3", "space_group": "C2/c", "property": "point defect", "of": {"defect": "Li on Zn's site"}, "method": {"name": "r²SCAN supercell at one k-point, searched from several starting structures in PBEsol, relaxed in VASP, given its energies by single points in our DFT code, corrected for its size, and set against HSE06's band edges", "program": "VASP 6.6.1 for the supercells' structures, with our DFT code for their energies, our DFT code for the band edges and the permittivity, and pydefect 0.10.1 for the correction", "known_error": "Twenty-four acceptors' levels were 0.26 eV from measured ones on average, and mostly too deep; formation energies were 0.5 eV off for Schottky and Frenkel pairs, nearly all in halides, and a like calculation of neutral oxygen vacancies was 0.8 eV off. All those tests but the oxygen vacancies' had VASP's energies for the supercells, and not our DFT code's. The cells weren't relaxed again in our DFT code, which would usually change the energies only slightly."}, "notes": ["Charges from +1 to −1 were calculated, in a supercell of 72 atoms whose images lie 10.5 Å apart. There, at one mean-value k-point, away from Γ, VASP relaxed seven defect structures with PBEsol, and then, with r²SCAN, the best at each charge that the defect held. A relaxation stops, often at its first step in the second functional, once it is predicted to gain under 4 meV more in the first or 8 meV in the second, and that gain is counted. One that runs out of steps may have up to 50 meV left. The size correction (after Kumagai and Oba) uses a static permittivity of 17 to 22 by axis.", "This Li has no valence electron left to give once the defect's charge is −1, so at +1 the further holes are on the host's atoms, some of which may have formed a new bond. Only the nearest neighbours are listed, so longer bonds may be left out. HSE06 often makes so wide a gap too narrow, by a few tenths of an eV or, in the widest, by over 2 eV, so levels may lie further from one edge or both than is given, and one just inside the true gap may be missed. The edges' error also passes into the formation energies of charged states, and of those with a shallow or localised carrier.", "The remaining notes are on the crystal's structure and ground state.", "The gap in r²SCAN is typically 20 to 30% too narrow, by our tests."], "structure": {"cell": {"a": 5.849, "b": 11.374, "c": 12.585, "beta": 93.29}, "sites": [["Ba", "8f", 0.2336, 0.2051, 0.3474], ["Ba", "8f", 0.2409, 0.1037, 0.925], ["Zn", "8f", 0.2294, 0.4983, 0.8362], ["O", "4e", 0, 0.003, 0.25], ["O", "4e", 0, 0.4063, 0.25], ["O", "8f", 0.1818, 0.3297, 0.8669], ["O", "8f", 0.2271, 0.0985, 0.5352]], "relaxed_in": "r²SCAN", "starting_structure": "a measured one from the Crystallography Open Database"}, "values": {"host_band_gap_eV": 4.41, "stable_charges": null, "transition_levels": [{"charges": "+1/-1", "above_valence_band_eV": null, "below_conduction_band_eV": null}], "formation_energy_with_fermi_level_at_valence_band_top_eV": {"+1": null, "-1": 1.7}, "formation_energy_with_fermi_level_in_mid_gap_eV": -0.5, "growth_for_these_energies": {"favours_the_defect": "most", "chemical_potentials_from_elements_at_0_K_eV": {"Li": -2.42, "Zn": -2.6}, "in_equilibrium_with": ["O₂ gas at 1000 K and 1 bar", "solid BaO from the Materials Project", "solid Li₂O from the Materials Project"]}}, "ground_state": {"method": "r²SCAN", "program": "our DFT code", "energy_above_hull_meV_per_atom": 0, "magnetic_order": "none"}, "notes_on_the_results": {"notes": ["Aligned by the mean electrostatic potential, HSE06's valence-band top lies 0.81 eV below r²SCAN's, and its conduction-band bottom 0.21 eV above r²SCAN's, whose gap is 3.39 eV with the supercell's settings. Unless it is said below, a deep level stays put while those edges move, so its depth changes by that edge's shift.", "The formation energies and levels are from single points in our DFT code with r²SCAN, at the same k-point, on the structures that VASP relaxed: the perfect cell's and the defect's at charges of +1 and −1, and also as the trapped hole distorts it. The elements' energies are our DFT code's too, as the chemical potentials are. The structures, the spins, the orbitals that decide which states count and the relaxation that follows a capture are VASP's. So are r²SCAN's own gap and band edges above.", "At a charge of −1, it has 4 O at 1.93 to 2.11 Å, where Zn had 4 O at 1.97 to 2.00 Å. At a charge of +1, it has 4 O at 1.84 to 1.96 Å, where Zn had 4 O at 1.97 to 2.00 Å, and lies 0.3 Å off the site, and 2 O atoms have moved 0.8 to 0.9 Å off their sites.", "The following capture's numbers are only for information, and aren't settled, since one of its two states is never stable. At a charge of 0 the defect can capture an electron from the conduction-band bottom, which frees 3.72 eV. The atoms then move, by 2.6 amu^½ Å in mass-weighted distance, and give 0.82 eV to phonons, so the emission peaks at 2.90 eV. Of that relaxation, 0.33 eV is the correction for the cell's size, mostly for the ions' polarisation beyond it. The motion and its forces are only those within the cell. By the forces that set off that motion, the phonons' mean energy is 44 meV, and so the Huang–Rhys factor is 19. That makes the band 0.45 eV wide at half its height in the cold, and 0.54 eV at 300 K. The two states' parabolas cross 2.6 eV up, which is the classical barrier to capture without light. Any error in HSE06's gap passes into these energies. This capture is at the level (0/−1), 0.69 eV above the valence-band top and 3.72 eV below the conduction-band bottom. That isn't among the levels above, since the state at a charge of 0 misses being stable by 0.02 eV where it comes nearest. In that state the hole traps itself. It is shared by two O, which close from 3.11 to 2.80 Å and hold 36% and 34% of its orbital. Stiff modes rule the phonons' mean energy, so the Huang–Rhys factor is a lower bound. In our tests in GaN, this method's emission peaks were 0.15 to 0.9 eV too low.", "With the Fermi level at the valence-band top, the formation energy is 1.01 eV at a charge of 0. By these runs that charge is never stable.", "O₂ is taken as no richer than at 1000 K and 1 bar, and all else is at 0 K. With the Fermi level less than 2.71 eV below the conduction-band bottom its energy is below zero, so it would form until it had pushed the Fermi level back.", "With two or more holes, this defect may have a lower structure than the search found, since two O atoms can then bond, and not every pair was tried. So the values that this is likeliest to change aren't given, and the others are for the structures that were found."]}, "run_times": {"this_property": ["Our DFT code, r²SCAN single point, 5 runs: from 13 s (24 atoms, 24 k-points) to 83 s (72 atoms, 1 k-point, charged cell) on 4 vCPUs, summing to 5.0 min.", "Our DFT code, HSE06 single point with band energies (24 atoms, 20 k-points, bands at 1 k-point): 2.6 min on 16 vCPUs (AMD EPYC).", "Our DFT code, r²SCAN single point with band energies (24 atoms, 50 k-points, bands at 4 k-points): 10 s on 16 vCPUs (AMD EPYC).", "Our DFT code, r²SCAN single point with band energies (24 atoms, 50 k-points, bands at 13 k-points): 74 s on 4 vCPUs (Intel Xeon).", "Our DFT code, r²SCAN DFPT Γ-point phonons, permittivity and Born charges with their ground state (24 atoms, 24 k-points, further k-points of its own for the field's response): 72 s on 16 vCPUs (AMD EPYC).", "pydefect, finite-size charge corrections, 17 runs: 2 to 4 s each on 4 vCPUs, summing to 45 s.", "Its runs, timed or not, include those on the perfect crystal, and any on an element, but not those behind its hull of competing phases."]}}